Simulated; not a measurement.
{"formula": "TiRhBi", "space_group": "F-43m", "property": "dielectric response", "method": {"name": "r²SCAN perturbation theory, at 0 K", "program": "dft", "known_error": "In our tests of r²SCAN on salts of Pb or Bi, without spin–orbit coupling, the static permittivity was typically 17% from the measured one and up to 68% (12 crystals), and the electronic permittivity was typically 26% too low where it was over 10 (6 crystals)."}, "notes": ["The indices and the reflectance, at normal incidence, hold well below the gap and above the vibrations, and the polarisability is by Clausius and Mossotti's relation.", "The listed frequencies are harmonic, at Γ and transverse, with each degenerate set given once. Stability away from Γ wasn't calculated.", "The static permittivity is for a cell that keeps its shape, so it leaves out any part from a piezoelectric strain."], "caution": "Some of these results are doubtful; see the notes after them.", "values": {"static_permittivity": 29.0, "electronic_permittivity": 19.9, "ionic_permittivity": 9.13, "refractive_index": 4.46, "principal_refractive_indices": [4.458, 4.458, 4.458], "birefringence": 0.0, "reflectance_below_the_gap": 0.401, "electronic_polarisability_Å3_per_formula_unit": 12.5, "static_permittivity_tensor": [[29.0, 0, 0], [0, 29.0, 0], [0, 0, 29.0]], "electronic_permittivity_tensor": [[19.9, 0, 0], [0, 19.9, 0], [0, 0, 19.9]], "born_charges_e": [{"site": "Ti", "mean": 3.13}, {"site": "Rh", "mean": -5.15}, {"site": "Bi", "mean": 2.02}], "infrared_active_frequencies_cm-1": [179, 208], "permittivity_that_each_adds": [0.38, 8.75], "other_optical_frequencies_cm-1": [], "highest_polar_longitudinal_frequency_cm-1": 251}, "structure": {"cell": {"a": 6.231}, "sites": [["Ti", "4a", 0, 0, 0], ["Rh", "4c", 0.25, 0.25, 0.25], ["Bi", "4b", 0.5, 0.5, 0.5]], "relaxed_in": "r²SCAN", "starting_structure": "a calculated one from the Open Quantum Materials Database"}, "ground_state": {"method": "r²SCAN", "program": "dft", "energy_above_hull_meV_per_atom": 0, "magnetic_order": "none"}, "notes_on_the_results": {"notes": ["The k-mesh may be coarse for the vibrations. It wasn't refined further, since a small error in their forces would change the static permittivity by under 4%.", "Of the 9.13 that the ions add to the mean permittivity, 8.75 comes from the vibration at 208 cm⁻¹ (kinetic energy 57% Ti and 42% Rh). The lowest vibration that adds 0.1 or more is at 179 cm⁻¹ (41% Bi, 30% Rh and 29% Ti), and adds 0.38. The polar vibrations' mean frequency, weighted by what each adds and taken over inverse squares, is 207 cm⁻¹.", "The lowest optical vibration's kinetic energy is 41% Bi, 30% Rh and 29% Ti, and the highest one's 57% Ti and 42% Rh.", "With so narrow a gap the electronic permittivity can be far off.", "The remaining notes are on the crystal's structure and ground state.", "Spin–orbit coupling narrows the gap in r²SCAN little, if at all. In our tests on such compounds of Pb, Bi or Po, that gap was typically 20 to 30% narrower than HSE06's, which may itself be too wide."]}, "run_times": {"this_property": ["r²SCAN DFPT Γ-point phonons, permittivity and Born charges with their ground state (3 atoms, 6×6×6 k-mesh, further k-points of its own for the field's response): 14 s on 4 vCPUs (AMD EPYC)."]}}